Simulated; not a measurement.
{"formula": "CaMgSi", "space_group": "P4/nmm", "property": "electric field gradients and quadrupole couplings", "method": {"name": "r²SCAN", "program": "dft", "known_error": "In our tests on 74 crystals, 83 quadrupole couplings of various elements lay typically 10% from the measured ones, and within 25% four times in five, though small ones can be far off."}, "notes": ["The gradients are for atoms at rest. Vzz is the tensor's principal value of largest size. A coupling is the size of eQVzz/h, for the isotope's tabulated quadrupole moment Q (Stone, IAEA, INDC(NDS)-0833, 2021)."], "caution": "The crystal's structure or ground state is in some doubt; see the notes after the results.", "values": {"sites": {"Ca": {"Vzz_1e21_V_per_m2": 0.72, "asymmetry": 0.0, "isotope": "43Ca", "quadrupole_coupling_size_MHz": 0.712, "highest_NQR_line_MHz": 0.153}, "Mg": {"Vzz_1e21_V_per_m2": -0.162, "asymmetry": 0.0, "Vzz_axis": "along c", "isotope": "25Mg", "quadrupole_coupling_size_MHz": 0.777, "highest_NQR_line_MHz": 0.233}, "Si": {"Vzz_1e21_V_per_m2": 1.21, "asymmetry": 0.0}}}, "structure": {"origin_choice": 2, "cell": {"a": 4.381, "c": 7.282}, "sites": [["Ca", "2c", 0.25, 0.25, 0.3455], ["Mg", "2a", 0.75, 0.25, 0], ["Si", "2c", 0.25, 0.25, 0.7692]], "relaxed_in": "r²SCAN", "starting_structure": "a calculated one from the Alexandria database"}, "ground_state": {"method": "r²SCAN", "program": "dft", "energy_above_hull_meV_per_atom": 25, "magnetic_order": "none"}, "notes_on_the_results": {"notes": ["The remaining notes are on the crystal's structure and ground state.", "The crystal lies 25 meV per atom above another structure of this formula, a measured one (COD 4000954) in space group Pnma.", "In r²SCAN, a gap as narrow as this crystal's is often half the real one, or less."]}, "run_times": {"this_property": ["r²SCAN single point with electric field gradients (6 atoms, 294 k-points): 4 s on 4 vCPUs (Intel Xeon)."]}}